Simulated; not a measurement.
{"formula": "Ni2Pt", "space_group": "Immm", "property": "Bader charges", "method": {"name": "r²SCAN, with Bader's analysis of the density", "program": "our DFT code", "known_error": "In our tests on over 100 crystals, our DFT code's and VASP's mean charges of an element differed by 0.01 e in the median, and by about 0.3 e at most, in perchlorates, where our DFT code's match a calculation with all the electrons."}, "notes": ["A Bader charge is not an oxidation state: in a salt it's usually smaller, and in an alloy it also counts how the atoms share the space.", "Our own script averages the atoms' charges, and gives any maximum of the density on a bond between two like atoms of a non-metal or metalloid to those atoms.", "Electrons between the atoms, as in an electride, count as an atom's unless the density has a maximum there.", "The values leave out spin–orbit coupling.", "The remaining notes are on the crystal's structure and ground state.", "r²SCAN can give a metal moments that are too large, or that the real one lacks, and can choose the wrong order."], "values": {"mean_charges_e": {"Ni": 0.28, "Pt": -0.55}, "mean_basin_volumes_Å3": {"Ni": 10.3, "Pt": 16.4}}, "structure": {"cell": {"a": 2.66, "b": 3.577, "c": 7.769}, "sites": [["Ni", "4i", 0, 0, 0.3293], ["Pt", "2a", 0, 0, 0]], "relaxed_in": "r²SCAN", "starting_structure": "a calculated one from the Alexandria database"}, "ground_state": {"method": "r²SCAN", "program": "our DFT code", "energy_above_hull_meV_per_atom": 15, "magnetic_order": "ferromagnetic"}, "notes_on_the_results": {"notes": ["The remaining notes are on the crystal's structure and ground state.", "Another structure of this formula, one from Alexandria in space group Cmcm, lies 8 meV per atom below the crystal."]}, "run_times": {"this_property": ["Our DFT code, r²SCAN single point with Bader charges (3 atoms, 6,000 k-points, spin-polarised): 36 s on 16 vCPUs (AMD EPYC)."]}}